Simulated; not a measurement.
{"material": "amorphous Si₂N₂O", "defect": "Mo in place of Si", "method": "These results are calculated by density functional theory, in the hybrid HSE06 unless a key names another functional. The film is modelled by 6 periodic cells, with no surface, which were chosen from 32 for a low energy, a wide gap and few dangling bonds. First the learned potential PET-MAD-S 1.6 quenched 1 from the melt at about 60 K/ps, with springs to keep hot anions from pairing; learned NEP potentials quenched 5 from the melt at about 4 K/ps and a chosen density, with springs against gas molecules, and the learned PET-MAD-S 1.6 annealed those. r²SCAN then aged each by keeping whichever of over 100 local disturbances lowered it, and r²SCAN+rVV10 relaxed it to zero stress. Plain r²SCAN then relaxed its atoms once more. Each site is a random Si atom of a cell. The film only relaxes about the defect, and isn't melted or annealed with it, so an impurity that was there during growth may be bonded otherwise. Our plane-wave PAW DFT code relaxed each charge at fixed volume and spin, first in r²SCAN (500 eV) from distorted starts and from the neighbouring charges' structures, and then in HSE06 (450 eV) from the best of those, at the k-point (¼, ¼, ¼), with Γ too for the band edges. Spin–orbit coupling and zero-point motion are left out. Charged cells have Kumagai and Oba's correction, and vertical levels that of Gake et al., both in our own code, with the film's dielectric constants from perturbation theory in r²SCAN, at Γ in one to three of its cells.", "known_error": "In our tests, mostly on vacancies, H and main-group guests in oxides and nitrides, a site's thermodynamic level in HSE06 moved by 0.05 eV in VASP at the same structures (root mean square), by 0.2 in a cell four times as large, and by 0.2 with 60% more starts, which moved a mean of six sites by 0.1. Most hardly moved, and a few by 1 eV or more. Those starts moved HSE06's vertical levels by 0.4 eV, and formation energies in both HSE06 and r²SCAN by 0.2, apart from two sites in Si₃N₄. Where we compared them, HSE06's gaps of such cells lay from about 1.5 eV under measured ones (SiO₂ and AlN) to about 1 over (Nb₂O₅), so whether a level near an edge is in a real film's gap isn't settled.", "check_against_measurements": "We found no measured level of an identified defect in an amorphous nitride. In HSE06, eleven vertical levels in amorphous oxides were 0.9 eV from measured absorption, photoemission and detrapping energies (root mean square), which misses our bar of 0.6, though an absorption also has the attraction that these leave out. The error in a change was 1.2 eV, against 2.1 for predicting none. HSE06's thermodynamic levels in two silicate glasses failed against redox potentials in melts: under 80% of pairs were in order, and changes were worse than predicting none. A melt compensates each charge and these cells don't, and the errors follow the defect's charge, by about 1 eV for each unit.", "definitions": "A level is the Fermi level at which two relaxed charges are equal in energy, whatever barrier lies between them. A vertical level keeps the atoms of its first charge, and has no attraction between electron and hole. Each method's edges are its own highest filled and lowest empty levels of the same cell with nothing added. They can be tail states, and they and the film's own traps can lie on the miscoordinated atoms that a fast quench leaves. U is the level at which a charge gains an electron less that at which it loses one. It is given only at sites where every carrier is on or beside the defect, and the spin on the Mo changes in both steps with no bond between anions made or broken, so its mean needn't be the difference of the mean levels. A carrier counts as spread if under about half of it lies in a sphere of 15 atoms' volume. So small a cell can't hold a shallow, hydrogen-like state. A state with no unpaired electron is spin-restricted. Each method has its own state of each charge, which is the lowest that it found, except that one with a spread carrier has to be 0.7 eV lower to count, and one with a carrier trapped elsewhere 0.5 eV. Charges that weren't tried can be lower, as the film itself can trap further carriers. A bond is any contact within 0.45 Å of the covalent radii's sum that no third atom bridges at over 80°. Formation energies have the Fermi level at the method's own valence edge, and exchange atoms with bcc Mo and Si. They leave out what the glass itself gained, where undoing the defect shows a gain. If the Mo held all the change, its formal valence would be the charge plus 4. An atom's spin or share is that in its Voronoi cell.", "charges_tried": ["+2", "+1", "0", "−1"], "site": "6 of 6", "place_angstrom": [2.66, 3.58, 9.68], "bonds_of_the_Si_that_was_there_in_r2scan": "O at 1.62, O at 1.64, N at 1.73, N at 1.73 Å", "the_host_cells_atoms_by_number_of_bonds_in_r2scan": {"N": {"3": 44}, "O": {"2": 20, "3": 2}, "Si": {"4": 42, "5": 2}}, "structure_before_relaxing_made_from_the_r2scan_host": {"lattice_angstrom": [[10.602, 0.083, -0.054], [0.084, 11.062, -0.032], [-0.054, -0.032, 10.816]], "positions_angstrom": {"N1": [1.18, 4.73, 6.43], "N2": [1.58, 5.72, 3.87], "N3": [7.95, 3.45, 2.6], "N4": [6.39, 2.63, 0.89], "N5": [0.71, 10.54, 4.69], "N6": [7.68, 6.04, 6.36], "N7": [5.09, 1.87, 3.32], "N8": [0.5, 0.35, 10.41], "N9": [1.75, 10.67, 7.6], "N10": [3.73, 3.99, 5.15], "N11": [10.57, 3.55, 3.62], "N12": [10.17, 7.51, 6.52], "N13": [0.47, 1.92, 6.33], "N14": [1.13, 6.64, 10.46], "N15": [5.77, 1.3, 9.47], "N16": [9.42, 2.08, 1.14], "N17": [5.32, 9.5, 9.59], "N18": [10.58, 5.58, 1.64], "N19": [3.13, 9.51, 5.32], "N20": [6.38, 7.42, 2.72], "N21": [7.07, 0.59, 7.64], "N22": [2.62, 10.17, 10.61], "N23": [6.09, 7.38, 8.45], "N24": [8.04, 8.15, 4.47], "N25": [5.72, 9.97, 3.44], "N26": [0.22, 8.9, 9.09], "N27": [7.38, 8.5, 0.16], "N28": [8.34, 10.9, 10.56], "N29": [8.08, 9.09, 7.98], "N30": [3.73, 8.57, 7.42], "N31": [8.54, 4.3, 10.58], "N32": [3.04, 10.73, 2.77], "N33": [9.77, 10.49, 6.89], "N34": [2.86, 6.34, 1.61], "N35": [1.71, 4.02, 0.22], "N36": [4.87, 0.29, 1.04], "N37": [4.46, 8.61, 1.33], "N38": [9.27, 6.07, 4.09], "N39": [8.59, 10.11, 2.65], "N40": [3.58, 7.42, 9.87], "N41": [3.68, 2.65, 10.72], "N42": [8.71, 1.93, 9.42], "N43": [9.44, 1.37, 3.97], "N44": [8.12, 6.32, 1.61], "O45": [0.46, 10.69, 2.09], "O46": [4.87, 2.58, 7.28], "O47": [5.35, 7.4, 5.78], "O48": [2.03, 2.79, 8.4], "O49": [5.41, 4.29, 3.02], "O50": [7.57, 10.56, 5.29], "O51": [3.0, 5.02, 9.05], "O52": [4.33, 0.14, 7.2], "O53": [5.16, 5.25, 7.16], "O54": [7.67, 3.92, 7.96], "O55": [6.46, 3.69, 5.6], "O56": [5.51, 6.3, 0.45], "O57": [1.63, 7.01, 8.02], "O58": [2.65, 6.65, 5.86], "O59": [9.03, 3.58, 5.77], "O60": [1.61, 8.43, 3.27], "O61": [1.81, 1.58, 1.53], "O62": [2.93, 3.52, 2.62], "O63": [3.9, 7.56, 3.81], "O64": [10.26, 3.92, 8.35], "O65": [10.0, 8.79, 0.72], "O66": [9.3, 6.73, 10.06], "Si67": [0.99, 6.46, 6.71], "Si68": [0.83, 3.27, 7.41], "Si69": [1.46, 5.56, 0.87], "Si70": [4.6, 0.22, 2.77], "Si71": [0.49, 0.11, 6.39], "Si72": [4.19, 3.35, 3.59], "Si73": [10.58, 5.25, 3.33], "Si74": [7.97, 6.9, 3.22], "Si75": [5.02, 3.87, 6.34], "Si76": [5.09, 8.48, 2.91], "Si77": [1.33, 10.3, 9.33], "Si78": [4.08, 7.1, 0.64], "Si79": [2.56, 2.9, 1.18], "Si80": [10.09, 2.6, 5.0], "Si81": [8.82, 3.58, 9.04], "Si82": [7.42, 0.81, 9.34], "Si83": [8.55, 9.61, 0.88], "Si84": [7.76, 4.31, 6.38], "Si85": [2.15, 9.88, 3.95], "Si86": [10.47, 7.86, 10.28], "Si87": [4.6, 8.18, 8.77], "Si88": [8.03, 3.11, 0.84], "Si89": [3.24, 10.12, 6.94], "Si90": [9.8, 8.94, 7.67], "Si91": [5.43, 1.14, 7.81], "Si92": [4.38, 9.95, 0.17], "Si93": [2.38, 5.04, 5.22], "Si94": [8.05, 10.49, 6.83], "Si95": [1.72, 11.09, 1.07], "Si96": [9.41, 2.57, 2.75], "Si97": [3.81, 7.97, 5.78], "Si98": [6.9, 8.67, 9.28], "Si99": [6.31, 2.99, 2.57], "Si100": [2.34, 6.48, 9.31], "Si101": [8.84, 7.02, 5.48], "Si102": [10.1, 10.91, 3.35], "Si103": [6.14, 6.57, 6.96], "Si104": [2.43, 7.05, 3.11], "Si105": [5.16, 1.74, 0.12], "Si106": [7.42, 9.69, 3.92], "Si107": [9.22, 5.72, 0.52], "Si108": [6.75, 7.16, 1.07], "Si109": [9.57, 1.02, 10.62], "Mo110": [2.66, 3.58, 9.68]}}, "gap_in_hse06_ev": 4.62, "gap_in_r2scan_ev": 3.67, "levels": [{"charges": "+2/+1", "above_valence_edge_in_hse06_ev": 0.28, "below_conduction_edge_in_hse06_ev": 4.34, "above_valence_edge_in_r2scan_ev": -0.33}, {"charges": "+1/0", "above_valence_edge_in_hse06_ev": 1.11, "below_conduction_edge_in_hse06_ev": 3.51, "above_valence_edge_in_r2scan_ev": 0.61}, {"charges": "0/−1", "above_valence_edge_in_hse06_ev": 3.17, "below_conduction_edge_in_hse06_ev": 1.45, "above_valence_edge_in_r2scan_ev": 2.56}], "vertical_levels": [{"from_charge": "+2", "to_charge": "+1", "above_valence_edge_in_hse06_ev": 2.07, "below_conduction_edge_in_hse06_ev": 2.55}, {"from_charge": "+1", "to_charge": "0", "above_valence_edge_in_hse06_ev": 2.0, "below_conduction_edge_in_hse06_ev": 2.62}, {"from_charge": "0", "to_charge": "+1", "above_valence_edge_in_hse06_ev": 0.26, "below_conduction_edge_in_hse06_ev": 4.36}, {"from_charge": "0", "to_charge": "−1", "above_valence_edge_in_hse06_ev": 4.5, "below_conduction_edge_in_hse06_ev": 0.12}, {"from_charge": "−1", "to_charge": "0", "above_valence_edge_in_hse06_ev": 1.97, "below_conduction_edge_in_hse06_ev": 2.65}], "u_by_charge_in_hse06_ev": {"+1": 0.83, "0": 2.06}, "states_in_hse06": [{"charge": "+2", "unpaired_electrons": 0, "lowest_of_the_charges_tried_at_fermi_levels": "below 0.28 eV", "formation_energy_in_r2scan_ev": 3.59, "correction_included_in_hse06_ev": 1.25, "bonds_of_the_added_Mo": "N at 1.66, O at 1.83, O at 1.88, N at 1.91 Å", "other_minima": [{"uncorrected_energy_over_this_in_hse06_ev": -0.34, "unpaired_electrons": 2, "carriers": "some trapped elsewhere in the film"}, {"uncorrected_energy_over_this_in_hse06_ev": 0.33, "unpaired_electrons": 0}], "unpaired_electrons_tried_in_either_method": [0, 2], "starts": {"HSE06": 3, "r²SCAN": 15}, "largest_force_ev_per_angstrom": 0.014, "relaxed_positions_of_atoms_that_moved_over_0.15_angstrom": {"N7": [5.32, 1.88, 3.37], "N8": [0.29, 0.28, 10.16], "N26": [0.3, 8.8, 9.0], "N32": [3.22, 11.28, 2.99], "N36": [5.03, 0.16, 1.14], "N41": [3.65, 2.32, 11.33], "N42": [8.53, 1.99, 9.45], "O51": [3.23, 4.99, 9.45], "O57": [1.64, 6.66, 8.1], "O60": [1.84, 8.59, 3.13], "O61": [1.48, 1.54, 1.32], "O62": [2.86, 3.02, 3.01], "Si70": [4.89, 0.23, 2.9], "Si72": [4.29, 3.3, 3.72], "Si77": [1.3, 10.24, 9.17], "Si79": [2.87, 1.73, 2.04], "Si85": [2.22, 10.05, 3.91], "Si95": [1.35, 11.09, 0.73], "Si105": [5.24, 1.62, 0.25], "Si109": [9.42, 1.02, 10.54], "Mo110": [2.67, 3.35, 10.05]}}, {"charge": "+1", "unpaired_electrons": 1, "carriers": "on or beside the defect", "lowest_of_the_charges_tried_at_fermi_levels": "above 0.28 eV and below 1.11 eV", "formation_energy_in_r2scan_ev": 3.26, "correction_included_in_hse06_ev": 0.45, "bonds_of_the_added_Mo": "O at 1.80, O at 1.82, N at 1.89, N at 1.92 Å", "atoms_with_most_spin": [{"atom": "Mo110", "spin": 0.83}], "other_minima": [{"uncorrected_energy_over_this_in_hse06_ev": 0.2, "unpaired_electrons": 3, "carriers": "some trapped elsewhere in the film"}], "unpaired_electrons_tried_in_either_method": [1, 3], "starts": {"HSE06": 2, "r²SCAN": 14}, "largest_force_ev_per_angstrom": 0.025, "relaxed_positions_of_atoms_that_moved_over_0.15_angstrom": {"N35": [1.94, 4.07, 0.2], "N41": [3.82, 2.57, 10.93], "O46": [4.77, 2.67, 7.49], "O48": [1.91, 2.65, 8.26], "O51": [3.08, 5.2, 8.96], "Si68": [0.7, 3.27, 7.31], "Si105": [5.28, 1.63, 0.22], "Mo110": [2.9, 3.48, 9.52]}}, {"charge": "0", "unpaired_electrons": 2, "carriers": "on or beside the defect", "lowest_of_the_charges_tried_at_fermi_levels": "above 1.11 eV and below 3.17 eV", "formation_energy_in_r2scan_ev": 3.87, "bonds_of_the_added_Mo": "O at 1.85, O at 1.86, N at 1.94, N at 2.01 Å", "atoms_with_most_spin": [{"atom": "Mo110", "spin": 1.61}], "unpaired_electrons_tried_in_either_method": [0, 2], "starts": {"HSE06": 1, "r²SCAN": 11}, "largest_force_ev_per_angstrom": 0.038, "relaxed_positions_of_atoms_that_moved_over_0.15_angstrom": {"N35": [1.93, 4.08, 0.21], "N36": [4.98, 0.19, 1.1], "N41": [3.79, 2.5, 10.97], "O46": [4.83, 2.64, 7.44], "O48": [2.04, 2.63, 8.11], "O51": [3.02, 5.22, 8.87], "Si105": [5.25, 1.63, 0.23], "Mo110": [3.0, 3.46, 9.47]}}, {"charge": "−1", "unpaired_electrons": 3, "carriers": "on or beside the defect", "lowest_of_the_charges_tried_at_fermi_levels": "above 3.17 eV", "formation_energy_in_r2scan_ev": 6.44, "correction_included_in_hse06_ev": 0.1, "bonds_of_the_added_Mo": "O at 1.96, O at 1.98, N at 2.00, N at 2.07 Å", "atoms_with_most_spin": [{"atom": "Mo110", "spin": 2.44}, {"atom": "O51", "spin": 0.13, "from_the_added_atom_angstrom": 2.0, "bonds": "Si at 1.57, Mo at 1.98 Å"}, {"atom": "O48", "spin": 0.11, "from_the_added_atom_angstrom": 2.0, "bonds": "Si at 1.57, Mo at 1.96 Å"}], "other_minima": [{"uncorrected_energy_over_this_in_hse06_ev": 0.51, "unpaired_electrons": 1}], "unpaired_electrons_tried_in_either_method": [1, 3], "starts": {"HSE06": 2, "r²SCAN": 17}, "largest_force_ev_per_angstrom": 0.034, "relaxed_positions_of_atoms_that_moved_over_0.15_angstrom": {"N1": [1.07, 4.79, 6.34], "N4": [6.53, 2.49, 0.95], "N35": [1.95, 4.07, 0.23], "N36": [5.01, 0.13, 1.11], "N41": [3.87, 2.51, 11.11], "O46": [4.85, 2.64, 7.47], "O48": [2.14, 2.71, 7.99], "O51": [2.68, 5.14, 8.57], "O57": [1.54, 7.25, 7.97], "O62": [2.9, 3.44, 2.77], "Si100": [2.25, 6.52, 9.19], "Si105": [5.27, 1.6, 0.27], "Mo110": [3.14, 3.45, 9.5]}}]}